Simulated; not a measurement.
{"material": "Hf0.5Zr0.5O2 with Sr on 6.25% of the cation sites and W on 6.25% of the cation sites, stress-free", "series": ["Hf0.5Zr0.5O2 with 2 X on cation sites and 2 W on cation sites, in a cell of 32 formula units, stress-free: the element X changes", "Hf0.5Zr0.5O2 with n Sr on cation sites and n W on cation sites, in a cell of 32 formula units, stress-free: the number n changes", "Fluorite oxides with 2 Sr on cation sites and 2 W on cation sites, in a cell of 32 formula units, stress-free: the host changes"], "method": "Plane-wave PAW DFT in our DFT code, with static nuclei, in a neutral periodic cell of 32 formula units, Hf14Zr14Sr2W2O64. Structures were searched with the learned potential PET-MAD, which also proposed the steps, and relaxed on r²SCAN+rVV10's forces at the k-point (¼, ¼, ¼). Values in r²SCAN, PBEsol and LDA are each relaxed again in that functional, on its own lattice, and HSE06's are single points on the r²SCAN+rVV10 structures. Energies, gaps and charges are taken on four k-points that include Γ, after a search for lower electronic states, which also tries spin in the main method, and in the others if the gap is narrow. A gap is between the last filled and the first empty level there, a defect's included. The smooth cutoff is centred at 570 eV, or 510 eV in HSE06. The cell's edges are free and its angles held. The polar phase's long axis is a, its polar and spacer layers alternate along b, and its polar axis is c. Space groups are those of the pure oxides. The starting state was tested for a plateau by relaxing its atoms further, towards 0.001 eV/Å, and then its cell if they moved, and any fall of over 0.5 meV per formula unit was kept. The reversed states and any minimum on a route weren't tested so. The cations are in one fixed quasi-random arrangement. Coordinations are Hoppe's effective ones, with their weighted bond lengths. The dopants' and vacancies' sites aren't searched again in the reversed state, so it can differ in energy. Uniform reversal is a climbing elastic band on which the rows of anions along c are held in step, as is the ions' net shift along a and b. The atoms are otherwise free. A barrier is its top over the starting state. That top wasn't tested for a second unstable direction, so a lower way may lie beside it. The polarisation is half the charge that a reversal moves along c, by Berry phases. Those phases, and the images' and the reversed state's energies, are at (¼, ¼, ¼). The steepest slope is the field along c at which the band's own path would run downhill throughout. Nothing is relaxed in a field, so it only estimates the intrinsic coercive field. Real films switch by nuclei and moving walls, at lower fields. The free path holds no atoms, and its barrier depends on the cell's size. It was searched with PET-MAD, on which its way between the saddles rests. The other methods have only the saddle that is highest in the main one.", "known_errors": ["The checks against measurements give mean differences, for r²SCAN+rVV10 unless another method is named. Our marks were set beforehand. A value's is in brackets, and changes between compositions or stresses have to be within 50% of their size, with 80% going the right way.", "The polarisation by the tetragonal route, against spontaneous ones inferred from Y-doped HfO2 films: 12% off on 3 values (mark 20%). This met our marks.", "That polarisation, against √3 times the remanent one of (111) HfO2 films with Ce, Y or Zr: 2.1 times as large on 5 values (mark 20%); the changes are 46% off; 2 of 2 go the right way. This missed our marks. A remanent value counts only the part of a film that is polar and switches.", "The steepest slope of a uniform reversal's energy against its polarisation, on the route where it's least, against the coercive fields along c of (111) HfO2 films with Ce, Y or Zr: 7.7 times as large on 5 values (mark 50%). This missed our marks. Films switch by nuclei and moving walls.", "Barriers have no measured values. Other dopants weren't checked, nor the effects of vacancies or strain.", "VASP's r²SCAN+rVV10 differs by 4% on 22 barriers (of 74 meV per formula unit on average).", "In undoped crystals, on 24 barriers (of 106 meV per formula unit on average), the differences from the RPA are 5% for r²SCAN+rVV10, 7% for r²SCAN, 5% for PBEsol, 9% for LDA and 12% for HSE06.", "The free path is searched twice, the second time harder, and the lower sound one is kept. ", "Our DFT code warns that the Berry phases' mesh is coarse, but 2×2×4 k-points changed 15 polarisations by 0.3% at most.", "Another quasi-random arrangement of the dopants changed 48 uniform barriers by 11% on average, and 37 meV per formula unit at most."], "doubts": ["Some of these results are doubtful; see the notes after them."], "starting_state": {"r²SCAN+rVV10": {"a_b_c_A": [5.266, 5.071, 5.094], "volume_per_cation_site_A3": 34.02, "by_element": {"Sr": {"coordination": 6.8, "bond_A": 2.389, "bader_charge_e": 1.59}, "Hf": {"coordination": 6.6, "bond_A": 2.129, "bader_charge_e": 2.73}, "Zr": {"coordination": 6.6, "bond_A": 2.143, "bader_charge_e": 2.69}, "W": {"coordination": 6.1, "bond_A": 1.964, "bader_charge_e": 3.13}, "O": {"coordination": 3.2, "bond_A": 2.121, "bader_charge_e": -1.33}}, "mean_anion_shifts_from_fluorite_A": {"tetragonal_along_a": 0.352, "polar_along_c": 0.276, "antipolar_along_c": 0.269}}, "gap_eV": {"r²SCAN+rVV10": 2.95, "HSE06": 4.0}}, "uniform_reversal": {"by the tetragonal structure": {"motion": "The threefold oxygens go back through their fluorite sites, and the same layers end polar.", "barrier_meV_per_formula_unit": {"r²SCAN+rVV10": 23.7, "r²SCAN": 17.8, "PBEsol": 24.8, "LDA": 27.9, "HSE06": 17.4}, "polarisation_uC_per_cm2": {"r²SCAN+rVV10": 51.0, "r²SCAN": 47.9, "PBEsol": 51.5, "LDA": 54.1}, "steepest_slope_as_a_field_there_and_back_MV_per_cm": {"r²SCAN+rVV10": [6.3, 6.9], "r²SCAN": [4.8, 6.7], "PBEsol": [7.2, 8.0], "LDA": [8.2, 9.1]}, "reversed_state's_energy_meV_per_formula_unit": {"r²SCAN+rVV10": -12.7, "r²SCAN": -13.1, "PBEsol": -11.9, "LDA": -12.2}, "r²SCAN+rVV10": {"band": "It began as a straight one by the undistorted tetragonal structure, since a band by way of the relaxed tetragonal minimum was higher.", "anions'_mean_travel_against_the_cations_A": 0.549, "effective_charge_of_an_anion_over_that_travel_e": -1.97, "images": {"charge_switched_uC_per_cm2": [0.0, 7.3, 14.9, 22.6, 28.7, 41.1, 49.2, 56.4, 70.0, 77.5, 85.8, 94.3, 101.9], "energy_meV_per_formula_unit": [0.0, 5.2, 15.2, 22.3, 23.6, 16.5, 8.0, 11.7, 16.5, 14.4, 5.1, -7.1, -12.7], "largest_force_left_eV_per_A": 0.05}}, "top": {"r²SCAN+rVV10": {"a_b_c_A": [5.28, 5.107, 5.09], "volume_per_cation_site_A3": 34.31, "by_element": {"Sr": {"coordination": 7.5, "bond_A": 2.432, "bader_charge_e": 1.6}, "Hf": {"coordination": 6.1, "bond_A": 2.116, "bader_charge_e": 2.73}, "Zr": {"coordination": 6.4, "bond_A": 2.139, "bader_charge_e": 2.69}, "W": {"coordination": 4.6, "bond_A": 1.87, "bader_charge_e": 3.11}, "O": {"coordination": 3.0, "bond_A": 2.105, "bader_charge_e": -1.33}}, "mean_anion_shifts_from_fluorite_A": {"tetragonal_along_a": 0.316, "polar_along_c": 0.117, "antipolar_along_c": 0.109}}, "gap_eV": {"r²SCAN+rVV10": 3.12, "HSE06": 4.19}}}, "with the layers changing roles": {"motion": "The spacer layers turn polar as the polar ones turn into spacers. Halfway is the Pbcn structure, or the tetragonal one where the antipolar shift vanishes.", "barrier_meV_per_formula_unit": {"r²SCAN+rVV10": 28.9, "r²SCAN": 24.5, "PBEsol": 29.1, "LDA": 30.1, "HSE06": 23.7}, "polarisation_uC_per_cm2": {"r²SCAN+rVV10": 52.3, "r²SCAN": 49.6, "PBEsol": 52.7, "LDA": 55.3}, "steepest_slope_as_a_field_there_and_back_MV_per_cm": {"r²SCAN": [5.0, 8.3]}, "reversed_state's_energy_meV_per_formula_unit": {"r²SCAN+rVV10": -7.2, "r²SCAN": -7.0, "PBEsol": -6.8, "LDA": -6.4}, "no_field": "In r²SCAN+rVV10, PBEsol and LDA the band takes another way, or is too irregular for one.", "antipolar_shift_near_halfway_A": {"r²SCAN+rVV10": 0.02, "r²SCAN": 0.02, "PBEsol": 0.02, "LDA": 0.02}, "r²SCAN+rVV10": {"anions'_mean_travel_against_the_cations_A": 0.562, "effective_charge_of_an_anion_over_that_travel_e": -1.98, "images": {"charge_switched_uC_per_cm2": [0.0, 5.4, 10.1, 14.7, 20.9, 30.3, 27.9, 29.3, 27.0, 30.3, 35.9, 41.4, 46.3, 54.8, 61.1, 69.3, 75.3, 85.7, 92.5, 98.7, 104.7], "energy_meV_per_formula_unit": [0.0, 3.2, 9.1, 15.1, 21.1, 26.1, 24.0, 25.7, 23.4, 23.3, 22.5, 19.0, 13.7, 12.9, 20.5, 27.2, 28.7, 21.9, 9.8, -2.1, -7.2], "largest_force_left_eV_per_A": 0.06}}, "top": {"r²SCAN+rVV10": {"a_b_c_A": [5.271, 5.103, 5.091], "volume_per_cation_site_A3": 34.23, "by_element": {"Sr": {"coordination": 7.5, "bond_A": 2.428, "bader_charge_e": 1.6}, "Hf": {"coordination": 6.2, "bond_A": 2.12, "bader_charge_e": 2.73}, "Zr": {"coordination": 6.2, "bond_A": 2.133, "bader_charge_e": 2.69}, "W": {"coordination": 5.1, "bond_A": 1.903, "bader_charge_e": 3.12}, "O": {"coordination": 3.0, "bond_A": 2.107, "bader_charge_e": -1.33}}, "mean_anion_shifts_from_fluorite_A": {"tetragonal_along_a": 0.31, "polar_along_c": -0.121, "antipolar_along_c": 0.115}}, "gap_eV": {"r²SCAN+rVV10": 2.96, "HSE06": 4.02}}}, "across the cation planes": {"motion": "The threefold oxygens go on through a plane of cations, by the Pbcm structure. That moves charge the opposite way to the other two routes.", "barrier_meV_per_formula_unit": {"r²SCAN+rVV10": 126.9, "r²SCAN": 138.4, "PBEsol": 129.1, "LDA": 126.7, "HSE06": 156.3}, "polarisation_uC_per_cm2": {"r²SCAN+rVV10": 68.1, "r²SCAN": 70.2, "PBEsol": 68.1, "LDA": 67.5}, "steepest_slope_as_a_field_there_and_back_MV_per_cm": {"r²SCAN+rVV10": [16.1, 15.3], "r²SCAN": [17.1, 16.0], "PBEsol": [16.8, 16.1], "LDA": [16.7, 16.7]}, "reversed_state's_energy_meV_per_formula_unit": {"r²SCAN+rVV10": 2.0, "r²SCAN": 2.3, "PBEsol": 1.3, "LDA": 0.9}, "r²SCAN+rVV10": {"anions'_mean_travel_against_the_cations_A": 0.717, "effective_charge_of_an_anion_over_that_travel_e": -2.02, "images": {"charge_switched_uC_per_cm2": [0.0, 7.6, 17.8, 31.3, 48.1, 68.3, 86.6, 103.1, 116.9, 128.0, 136.2], "energy_meV_per_formula_unit": [0.0, 7.5, 35.8, 80.6, 115.7, 126.7, 116.4, 83.3, 40.6, 10.2, 2.0], "largest_force_left_eV_per_A": 0.05}}, "top": {"r²SCAN+rVV10": {"a_b_c_A": [5.278, 4.993, 5.055], "volume_per_cation_site_A3": 33.3, "by_element": {"Sr": {"coordination": 6.8, "bond_A": 2.417, "bader_charge_e": 1.58}, "Hf": {"coordination": 6.3, "bond_A": 2.123, "bader_charge_e": 2.71}, "Zr": {"coordination": 6.2, "bond_A": 2.135, "bader_charge_e": 2.67}, "W": {"coordination": 5.7, "bond_A": 1.92, "bader_charge_e": 3.11}, "O": {"coordination": 3.0, "bond_A": 2.102, "bader_charge_e": -1.32}}, "mean_anion_shifts_from_fluorite_A": {"tetragonal_along_a": 0.366, "polar_along_c": 0.628, "antipolar_along_c": 0.629}}, "gap_eV": {"r²SCAN+rVV10": 2.83, "HSE06": 3.84}}}}, "easiest_uniform_route": {"r²SCAN+rVV10": "by the tetragonal structure", "r²SCAN": "by the tetragonal structure", "PBEsol": "by the tetragonal structure", "LDA": "by the tetragonal structure", "HSE06": "by the tetragonal structure"}, "lowest_free_path_found": {"search": "PET-MAD relaxed 14 paths, towards 3 reversed states. The one that was kept, by its r²SCAN+rVV10 top, began as the route by the tetragonal structure, taken as a moving front. It has 4 high summits in PET-MAD, of which r²SCAN+rVV10 refined 1.", "barrier_meV_per_formula_unit": {"r²SCAN+rVV10": 13.0, "r²SCAN": 6.0, "PBEsol": 14.4, "LDA": 18.5, "HSE06": 3.6}, "r²SCAN+rVV10": {"barrier_eV_per_cell": 0.42, "barrier_over_the_lowest_uniform_one": 0.55, "rows_of_oxygen_at_the_top": {"under a fifth of the way": 6, "on their way": 2, "over four fifths of the way": 0}}, "top": {"r²SCAN+rVV10": {"a_b_c_A": [5.316, 5.083, 5.107], "volume_per_cation_site_A3": 34.5, "by_element": {"Sr": {"coordination": 7.1, "bond_A": 2.416, "bader_charge_e": 1.6}, "Hf": {"coordination": 6.2, "bond_A": 2.114, "bader_charge_e": 2.73}, "Zr": {"coordination": 6.4, "bond_A": 2.139, "bader_charge_e": 2.69}, "W": {"coordination": 5.1, "bond_A": 1.891, "bader_charge_e": 3.13}, "O": {"coordination": 3.0, "bond_A": 2.105, "bader_charge_e": -1.33}}, "mean_anion_shifts_from_fluorite_A": {"tetragonal_along_a": 0.354, "polar_along_c": 0.181, "antipolar_along_c": 0.192}}, "gap_eV": {"r²SCAN+rVV10": 3.03, "HSE06": 4.09}}}, "changes": {"from": "Hf0.5Zr0.5O2, stress-free", "the barrier to uniform reversal by the tetragonal structure, in meV per formula unit": {"r²SCAN+rVV10": -38.5, "r²SCAN": -43.3, "PBEsol": -34.4, "LDA": -29.0, "HSE06": -42.0, "methods_agree_on_the_sign": "yes"}, "the barrier to uniform reversal with the layers changing roles, in meV per formula unit": "Not compared, as the two cases' bands pass by different structures halfway.", "the barrier to uniform reversal across the cation planes, in meV per formula unit": {"r²SCAN+rVV10": -21.3, "r²SCAN": -23.4, "PBEsol": -23.3, "LDA": -21.6, "HSE06": -25.2, "methods_agree_on_the_sign": "yes"}, "the barrier on the lowest free path found, in meV per formula unit": {"r²SCAN+rVV10": -43.8, "r²SCAN": -55.4, "PBEsol": -41.9, "LDA": -37.4, "methods_agree_on_the_sign": "yes", "note": "The two paths lead to different reversed states, by different routes, which the methods can rank differently."}, "the polarisation that reverses by the tetragonal structure, in μC/cm²": {"r²SCAN+rVV10": -2.8, "r²SCAN": -4.1, "PBEsol": -3.0, "LDA": -2.6, "methods_agree_on_the_sign": "yes"}, "the polarisation that reverses across the cation planes, in μC/cm²": {"r²SCAN+rVV10": 0.8, "r²SCAN": 1.7, "PBEsol": 1.1, "LDA": 0.8, "methods_agree_on_the_sign": "yes"}}, "r²SCAN+rVV10_structure_at_the_top_by_the_tetragonal_structure": {"cell_A": [[10.561, 0.0, 0.0], [0.0, 10.214, 0.0], [0.0, 0.0, 10.18]], "fractional_positions": {"Sr": "0.0091 0.0034 0.0140; 0.5033 0.4903 0.5116", "Hf": "0.0088 0.0047 0.5090; 0.9956 0.2445 0.7554; 0.0043 0.5016 0.5123; 0.9939 0.7494 0.2627; 0.2637 0.2365 0.5079; 0.2547 0.7482 0.5062; 0.5097 0.2481 0.2672; 0.4903 0.2419 0.7610; 0.5040 0.5118 0.0115; 0.5145 0.7535 0.2578; 0.7534 0.9989 0.7674; 0.7605 0.2499 0.0048; 0.7571 0.2408 0.5204; 0.7647 0.7589 0.0121", "Zr": "0.9881 0.2498 0.2631; 0.9988 0.5053 0.0066; 0.9865 0.7461 0.7588; 0.2406 0.0100 0.2550; 0.2392 0.0039 0.7562; 0.2612 0.2435 0.9985; 0.2380 0.5027 0.7632; 0.2649 0.7570 0.0208; 0.5109 0.0123 0.0156; 0.5057 0.9945 0.5069; 0.7465 0.0112 0.2597; 0.7385 0.5042 0.2582; 0.7451 0.4960 0.7610; 0.7579 0.7375 0.5053", "W": "0.2263 0.4997 0.2629; 0.4877 0.7427 0.7607", "O": "0.1511 0.1527 0.1455; 0.1071 0.1376 0.3883; 0.1436 0.1276 0.6308; 0.1263 0.1529 0.8759; 0.0731 0.4081 0.1720; 0.1618 0.3920 0.3962; 0.0922 0.3843 0.6492; 0.1626 0.3997 0.9148; 0.1614 0.6239 0.1453; 0.1001 0.6326 0.3879; 0.1484 0.6301 0.6338; 0.0953 0.6376 0.8899; 0.1193 0.8658 0.1687; 0.1686 0.8965 0.4177; 0.0794 0.8906 0.6613; 0.1799 0.8847 0.9014; 0.3992 0.1512 0.1321; 0.3587 0.0865 0.3928; 0.3956 0.1206 0.6309; 0.3648 0.1046 0.8852; 0.3183 0.4038 0.1518; 0.3944 0.3296 0.3945; 0.3376 0.3608 0.6593; 0.4159 0.3572 0.9114; 0.4128 0.6502 0.1286; 0.3314 0.5996 0.3702; 0.3940 0.6336 0.6550; 0.3489 0.6132 0.8937; 0.3605 0.8982 0.1396; 0.4195 0.8307 0.4156; 0.3345 0.8619 0.6555; 0.4273 0.8482 0.8971; 0.6439 0.1386 0.1354; 0.6055 0.1225 0.3869; 0.6480 0.1047 0.6328; 0.6086 0.1489 0.8903; 0.5679 0.4062 0.1685; 0.6682 0.3635 0.3910; 0.6109 0.3588 0.6698; 0.6656 0.4117 0.9272; 0.6540 0.6346 0.1259; 0.6186 0.6382 0.3762; 0.6480 0.6340 0.6486; 0.5886 0.6513 0.8814; 0.6027 0.8931 0.1560; 0.6630 0.8870 0.4088; 0.5715 0.8687 0.6705; 0.6637 0.9066 0.9174; 0.8796 0.1368 0.1456; 0.8570 0.1112 0.3943; 0.8994 0.1171 0.6356; 0.8545 0.1305 0.8753; 0.8347 0.3760 0.1473; 0.9154 0.3535 0.4165; 0.8469 0.3619 0.6554; 0.9131 0.3627 0.9013; 0.9040 0.6328 0.1321; 0.8588 0.6074 0.3859; 0.8959 0.6141 0.6354; 0.8449 0.6161 0.8901; 0.8488 0.8690 0.1602; 0.9183 0.8547 0.4113; 0.8262 0.8605 0.6495; 0.8940 0.8586 0.8880"}}, "notes_on_the_results": {"doubts": ["On the free path HSE06 has only a point at the r²SCAN+rVV10 top, and is much lower there. Its own top may lie elsewhere on that path and be higher."]}, "run_times": ["tighter r²SCAN+rVV10 relaxations of the phases in our DFT code, 12 runs (96 atoms): 59 to 98 s each on 8 vCPUs (AMD EPYC 9755).", "one route's r²SCAN+rVV10 relaxations and elastic bands in our DFT code, with starts and steps from PET-MAD, 4 runs (96 atoms): 801 to 2,527 s each on 8 vCPUs (AMD EPYC 9755).", "a search for paths with PET-MAD, and its r²SCAN+rVV10 saddles in our DFT code, 2 runs (96 atoms): 993 to 1,902 s each on 16 vCPUs (AMD EPYC 9755, Intel Xeon 6975P-C).", "r²SCAN+rVV10 single points in our DFT code, with a search for lower electronic states and Bader charges (96 atoms): 1,694 s on 8 vCPUs (AMD EPYC 9755).", "the phases, bands and saddle relaxed again in r²SCAN, in our DFT code, with steps from PET-MAD (96 atoms): 3,452 s on 8 vCPUs (AMD EPYC 9755).", "tighter r²SCAN relaxations of the phases in our DFT code (96 atoms): 255 s on 8 vCPUs (AMD EPYC 9755).", "r²SCAN single points in our DFT code, with a search for lower electronic states (96 atoms): 1,016 s on 8 vCPUs (AMD EPYC 9755).", "the phases, bands and saddle relaxed again in PBEsol, in our DFT code, with steps from PET-MAD (96 atoms): 1,573 s on 8 vCPUs (AMD EPYC 9755).", "tighter PBEsol relaxations of the phases in our DFT code (96 atoms): 246 s on 8 vCPUs (AMD EPYC 9755).", "PBEsol single points in our DFT code, with a search for lower electronic states (96 atoms): 220 s on 8 vCPUs (AMD EPYC 9755).", "the phases, bands and saddle relaxed again in LDA, in our DFT code, with steps from PET-MAD (96 atoms): 2,673 s on 8 vCPUs (AMD EPYC 9755).", "tighter LDA relaxations of the phases in our DFT code (96 atoms): 209 s on 8 vCPUs (AMD EPYC 9755).", "LDA single points in our DFT code, with a search for lower electronic states (96 atoms): 163 s on 8 vCPUs (AMD EPYC 9755).", "HSE06 single points in our DFT code, with a search for lower electronic states (96 atoms): 71 s on one H100.", "r²SCAN+rVV10 single points in our DFT code, with a search for lower electronic states and Berry phases (96 atoms): 3,620 s on 8 vCPUs (Intel Xeon 6975P-C).", "r²SCAN single points in our DFT code, with a search for lower electronic states and Berry phases (96 atoms): 3,666 s on 8 vCPUs (AMD EPYC 9755).", "PBEsol single points in our DFT code, with a search for lower electronic states and Berry phases (96 atoms): 691 s on 8 vCPUs (AMD EPYC 9755).", "LDA single points in our DFT code, with a search for lower electronic states and Berry phases (96 atoms): 707 s on 8 vCPUs (AMD EPYC 9755).", "r²SCAN+rVV10 single points in our DFT code, with a search for lower electronic states, 2 runs (96 atoms): 237 to 341 s each on 8 vCPUs (AMD EPYC 9755)."]}